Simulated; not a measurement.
{"formula": "La2Co3RuP4", "space_group": "P-4m2", "property": "electric field gradients and quadrupole couplings", "method": {"name": "r²SCAN", "program": "dft", "known_error": "In our tests on 74 crystals, 83 quadrupole couplings of various elements lay typically 10% from the measured ones, and within 25% four times in five, though small ones can be far off."}, "notes": ["The gradients are for atoms at rest. Vzz is the tensor's principal value of largest size. A coupling is the size of eQVzz/h, for the isotope's tabulated quadrupole moment Q (Stone, IAEA, INDC(NDS)-0833, 2021). A site's number counts its element's sites in the structure's order.", "The remaining notes are on the crystal's structure and ground state.", "r²SCAN puts the magnetic metals Cr, Fe and Co too low in energy beside many of their compounds, so one that has been made can seem unstable, most of all where that element is among its competing phases."], "caution": "Some of these results are doubtful; see the notes after them.", "values": {"sites": {"La": {"Vzz_1e21_V_per_m2": -1.33, "asymmetry": 0.79, "isotope": "139La", "quadrupole_coupling_size_MHz": 6.64, "highest_NQR_line_MHz": 1.33}, "Co1": {"Vzz_1e21_V_per_m2": -5.26, "asymmetry": 0.0, "Vzz_axis": "along c", "isotope": "59Co", "quadrupole_coupling_size_MHz": 53.4, "highest_NQR_line_MHz": 11.4}, "Co2": {"Vzz_1e21_V_per_m2": -2.25, "asymmetry": 0.05, "Vzz_axis": "along c (towards a neighbouring P)", "isotope": "59Co", "quadrupole_coupling_size_MHz": 22.9, "highest_NQR_line_MHz": 4.91}, "Ru": {"Vzz_1e21_V_per_m2": -1.96, "asymmetry": 0.0, "isotope": "101Ru", "quadrupole_coupling_size_MHz": 21.8, "highest_NQR_line_MHz": 6.53}, "P1": {"Vzz_1e21_V_per_m2": -4.58, "asymmetry": 0.0}, "P2": {"Vzz_1e21_V_per_m2": -4.72, "asymmetry": 0.0}, "P3": {"Vzz_1e21_V_per_m2": 0.63, "asymmetry": 0.25}}}, "structure": {"cell": {"a": 4.047, "c": 9.371}, "sites": [["La", "2g", 0, 0.5, 0.2626], ["Co", "1a", 0, 0, 0], ["Co", "2g", 0, 0.5, 0.6071], ["Ru", "1b", 0.5, 0.5, 0], ["P", "1c", 0.5, 0.5, 0.5], ["P", "1d", 0, 0, 0.5], ["P", "2g", 0, 0.5, 0.8671]], "relaxed_in": "r²SCAN", "starting_structure": "a calculated one from the Alexandria database"}, "ground_state": {"method": "r²SCAN", "program": "dft", "energy_above_hull_meV_per_atom": 71, "magnetic_order": "none"}, "notes_on_the_results": {"notes": ["By Löwdin's projections, Co1's d orbitals hold 7.97 electrons, and dxy + dx²−y² − (dxz + dyz)/2 − dz² is −0.24, with z along the axis of Vzz; Co2's d orbitals hold 7.99 electrons, and dxy + dx²−y² − (dxz + dyz)/2 − dz² is −0.17, with z along the axis of Vzz. These counts move charge from anions to cations, so they compare only between sites with like neighbours, and to about 0.03 electron. A positive imbalance makes Vzz more positive, but uneven p orbitals, which aren't counted, often outweigh it.", "At La, Ru, P1, P2 and P3, a coarser mesh of k-points may change the gradient by up to a quarter, or by 0.04 × 10²¹ V/m² where it is small."]}, "run_times": {"this_property": ["r²SCAN single point with electric field gradients (10 atoms, 2,400 k-points): 27 s on 16 vCPUs (AMD EPYC).", "r²SCAN single point with electric field gradients (10 atoms, 1,210 k-points): 52 s on 4 vCPUs (AMD EPYC).", "r²SCAN single point (10 atoms, 576 k-points): 36 s on 4 vCPUs (AMD EPYC).", "Together these used 13 vCPU-minutes."]}}